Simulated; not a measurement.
{"material": "amorphous Zn₆₇Ga₂₆In₇ oxide", "nominal_atomic_percent": {"Ga": 12.01, "In": 3.23, "O": 53.81, "Zn": 30.95}, "how_its_cells_were_made": "The learned potential PET-MAD-S 1.6 cooled 6 melts of about 102 atoms (starting temperature 3000 to 3400 K) at 66 to 75 K/ps, with its pressure corrected to DFT's, to 45% of their starting temperature, and then to 300 K in a few ps. VASP, in r²SCAN+rVV10 without spin, then relaxed each glass's atoms and volume at 0 K. Springs kept the hot anions from pairing. So fast a quench leaves more disorder than a real glass has, and the composition may really crystallise or unmix.", "cell": "Number 2 of 6. One cell's values scatter about the glass's.", "atoms_in_the_cell": {"Ga": 12, "In": 4, "O": 56, "Zn": 32}, "structure": {"method": "A learned potential's quench, last relaxed in r²SCAN+rVV10 by our DFT code.", "cubic_cell_side_angstrom": 10.795, "positions_angstrom": {"Ga": [[8.61, 1.79, 3.0], [2.33, 5.79, 3.78], [10.24, 0.83, 7.77], [5.47, 9.73, 9.37], [0.3, 8.77, 7.88], [8.9, 5.51, 10.27], [7.35, 0.23, 0.61], [5.6, 5.34, 2.94], [5.3, 2.47, 1.42], [2.56, 9.03, 10.25], [3.5, 1.23, 3.85], [2.77, 3.49, 1.07]], "In": [[1.9, 2.86, 6.44], [10.43, 8.06, 4.66], [3.57, 4.44, 8.79], [4.56, 5.42, 5.92]], "O": [[5.38, 5.43, 9.22], [2.4, 0.03, 10.28], [8.53, 0.57, 7.05], [6.94, 2.88, 6.97], [4.97, 0.41, 8.31], [6.24, 3.99, 1.76], [10.1, 5.18, 2.6], [0.45, 10.57, 1.82], [1.99, 1.4, 4.9], [1.22, 7.2, 3.41], [3.25, 6.22, 7.36], [1.24, 2.64, 0.68], [6.85, 8.72, 8.72], [5.67, 9.75, 0.4], [2.71, 4.96, 2.22], [9.44, 7.92, 2.83], [1.51, 4.71, 5.1], [7.69, 6.48, 0.61], [6.22, 1.0, 1.96], [7.19, 1.15, 9.87], [8.53, 6.49, 8.7], [7.75, 2.3, 4.53], [10.04, 4.11, 10.62], [3.41, 10.21, 3.22], [10.34, 2.56, 3.36], [10.31, 6.91, 10.77], [4.21, 2.87, 10.68], [9.52, 9.27, 8.54], [6.62, 9.79, 5.86], [4.87, 1.19, 5.03], [5.84, 8.79, 3.09], [8.2, 9.38, 0.74], [2.24, 2.67, 8.58], [4.09, 8.53, 9.31], [2.32, 8.13, 1.03], [1.58, 8.05, 8.96], [7.04, 6.25, 3.69], [3.87, 6.67, 4.35], [0.55, 5.04, 8.22], [3.87, 3.64, 6.82], [10.33, 1.49, 9.49], [5.13, 6.45, 1.48], [8.97, 0.05, 3.66], [0.78, 9.75, 4.36], [7.62, 4.1, 9.82], [0.84, 10.45, 7.32], [9.27, 4.83, 5.79], [2.52, 5.18, 10.43], [5.07, 4.23, 4.3], [6.41, 5.88, 6.76], [3.68, 2.28, 2.36], [10.63, 2.37, 6.71], [0.27, 7.41, 6.58], [8.73, 1.53, 1.22], [3.54, 9.24, 6.08], [8.53, 7.94, 5.62]], "Zn": [[8.82, 8.27, 10.04], [0.57, 3.27, 9.42], [6.71, 4.32, 8.16], [6.48, 6.9, 8.45], [1.01, 6.24, 9.74], [8.04, 9.23, 7.2], [1.49, 5.88, 6.71], [3.48, 1.35, 9.38], [7.8, 0.36, 5.18], [3.32, 8.1, 7.62], [7.79, 6.03, 5.44], [6.19, 5.11, 0.16], [7.18, 8.5, 4.36], [10.46, 4.31, 4.32], [4.19, 8.59, 4.26], [6.42, 8.02, 1.27], [0.72, 0.79, 0.2], [4.99, 10.3, 2.14], [9.52, 9.72, 2.09], [1.95, 10.34, 5.76], [1.75, 9.26, 2.57], [8.81, 2.9, 6.17], [5.93, 2.78, 5.21], [3.3, 6.45, 0.96], [8.67, 2.49, 10.26], [6.88, 1.27, 8.04], [4.94, 10.62, 6.38], [0.14, 6.89, 1.8], [10.59, 3.56, 1.6], [0.29, 0.74, 3.66], [8.46, 6.22, 2.4], [9.74, 5.84, 7.4]]}}, "density": {"method": "The volume that VASP's r²SCAN+rVV10 gave after the learned potential's quench.", "known_error": "It was 4% from the measured density (root mean square) in 45 oxide glasses and dense films.", "g_per_cm3": 5.65}, "thermal_conductivity": {"method": "Calculated by the harmonic theory of Allen and Feldman, in r²SCAN+rVV10 without spin, by our plane-wave PAW DFT code. That relaxed the cell's atoms again at its volume, to 0.003 eV/Å, and found its force constants by perturbation theory, at 500 eV and Γ. They were interpolated to 4×4×4 wavevectors, with the long-ranged forces of the Born charges. A mode's diffusivity sums its couplings to the others by the heat flux, and we gave that sum's delta function a Gaussian's standard deviation of 0.92 meV, which is four spacings of the lower half of the modes. The modes have Bose–Einstein statistics, and the structure is frozen at every temperature. Anharmonicity, the long free paths of sound waves, any electrons' heat and a film's interfaces are left out.", "known_error": "It usually reads low, and it failed its check on films. For about 55 bulk oxide glasses at room temperature, it gave a median 0.8 of the measured value, and 0.65 to 1.1 for eight in ten. About a quarter of those were measured as diffusivities, which we multiplied by our own heat capacities. For 19 oxide and nitride films the median was 0.8 too, but that range was 0.5 to 1.6, and it predicted the changes between one laboratory's films no better than assuming none. In–Zn and In–Ga–Zn oxides read 0.45 to 0.75, and no oxide of Hf or Zr could be checked. Other temperatures are nearly unchecked, and the cold values can be much lower still, as Si₃N₄'s was at 100 K.", "at_300_k_w_per_m_k": 0.806, "along_x_y_and_z_at_300_k_w_per_m_k": [0.739, 0.809, 0.869], "by_temperature_w_per_m_k": {"100 K": 0.49, "150 K": 0.623, "200 K": 0.709, "250 K": 0.766, "300 K": 0.806, "400 K": 0.853, "500 K": 0.878, "600 K": 0.893}}, "dielectric_response": {"method": "Perturbation theory in r²SCAN+rVV10 by our DFT code, on a shifted 2×2×2 mesh, with the ions' part from the harmonic modes at Γ. One soft mode can dominate that part in a cell.", "known_error": "These weren't themselves checked against measurements. In 356 oxide cells both constants were a median 2% above those of a method in VASP, whose static constant erred by about 25% against measured oxides. That one was 1.6 to 1.8 times too high for five of nine films with much La or Zr, and only 0.4 to 0.6 of the four highest measured constants, those of Nb₂O₅, SrTa₂O₆, LaLuO₃ and a bismuth borate.", "electronic_dielectric_constant": 4.1, "static_dielectric_constant": 13.1, "mean_born_charges_e": {"Ga": 2.86, "In": 3.13, "O": -2.04, "Zn": 2.12}}, "run_times": ["r²SCAN+rVV10 relaxation, perturbation theory with a field and Allen–Feldman sums in our DFT code (104 atoms): 706 s on 16 vCPUs (AMD EPYC)."]}